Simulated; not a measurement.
{"formula": "PuBr3", "space_group": "C2/m", "property": "refractive index and optical absorption", "method": {"name": "r²SCAN+rVV10 by independent particles, moved to HSE06's gap, without excitons, local fields, phonons or spin–orbit coupling", "program": "dft", "known_error": "We have no test on magnets, and in our tests on 54 other crystals with direct gaps over 1.2 eV, it missed the refractive index measured below the gap by 3% on average."}, "notes": ["Spin–orbit coupling, which is left out, splits a partly filled f shell, and may change the gap and this spectrum markedly.", "The onsets share the error of HSE06's gap. We have no test on such magnets, and in our tests on four magnetic dioxides of actinides HSE06 missed the measured gap by 0.3 eV on average.", "Coordinates of k are in the reciprocal axes of the conventional cell.", "The remaining notes are on the crystal's structure and ground state.", "A partly filled 5f shell has several states in r²SCAN, and a calculation can end in one that is up to 0.1 eV per atom above the lowest, with another gap and another ranking of the magnetic orders.", "r²SCAN puts the filled 5f levels of plutonium too high and the empty ones too low, so the real gap may be much wider than r²SCAN's, as it was by 1.5 to 2 eV in our tests of three dioxides.", "The ground state's two gaps alone don't show whether spin–orbit coupling has inverted the bands.", "r²SCAN+rVV10 can choose the wrong magnetic order, or give one to a crystal that really has none."], "caution": "The crystal's structure or ground state is in some doubt; see the notes after the results.", "values": {"refractive_index_at_long_wavelengths": 2.02, "electronic_permittivity": 4.08, "refractive_index_at_589_nm": 2.08, "refractive_index_at_589_nm_by_polarisation": {"along a": 2.0, "along c": 2.08, "along b": 2.15}, "birefringence_at_long_wavelengths": 0.123, "birefringence_at_589_nm": 0.148, "abbe_number": 21, "onset_of_direct_absorption_at_1_per_μm_eV": 3.0, "onset_above_band_gap_eV": 0.16, "onset_of_direct_absorption_at_10_per_μm_eV": 4.76, "direct_absorption_at_589_nm_per_μm": 0, "efficiency_of_an_ideal_solar_cell_0.5_μm_thick_by_direct_absorption_percent": 4.8}, "structure": {"cell": {"a": 12.681, "b": 4.083, "c": 9.132, "beta": 90.47}, "sites": [["Pu", "4i", 0.2405, 0, 0.2483], ["Br", "4i", 0.1454, 0, 0.5661], ["Br", "4i", 0.1461, 0, 0.9335], ["Br", "4i", 0.4211, 0, 0.7497]], "relaxed_in": "r²SCAN+rVV10", "starting_structure": "a calculated one from the Materials Project"}, "ground_state": {"method": "r²SCAN+rVV10", "program": "dft", "energy_above_hull_meV_per_atom": 0, "magnetic_order": "ferromagnetic", "kind_of_order_is_decided_in_this_method": false}, "notes_on_the_results": {"notes": ["Every transition is moved up by 2.23 eV, which makes the least direct gap 2.84 eV, as in HSE06. That is also its band gap.", "The transition across r²SCAN+rVV10's least direct gap, at the zone-boundary point k = (1, 0, 0), is forbidden or nearly so: its Kane energy 2|p|²/m is under 0.01 eV. The first transition at that point whose mean Kane energy is 1 eV or more lies 2.22 eV higher.", "Some polarisation reaches 1 per μm at 2.90 eV, and at 3.05 eV all of them do, a spread of 0.15 eV. The first polarisation lies along b and the last at 38° from c, 90° apart.", "Up to 10 eV, the mean ε₂, smoothed, has peaks of 0.63 at 3.3 eV, 0.64 at 4.1 eV and 1.8 at 5.0 eV.", "Sunlight (AM1.5G) offers 2.8 mA/cm² above the band gap of 2.84 eV, of which a film 500 nm thick on a mirror, with no reflection at its front, absorbs 2.1. With only the radiative loss of a perfect absorber with that gap, a film's efficiency would be 4.8%. That is as uncertain as the absorption near the edge.", "The shift exceeds the gap that it corrects, so the strength of the absorption near the edge is uncertain. Where that absorption is strong, the index is uncertain too, even at long wavelengths. In a magnet one shift for all transitions is crude, and those within an ion's own shell, which colour many such crystals, are missing. Local fields would lower the index and the absorption most for light polarised perpendicular to its layers. In our tests on four layered semiconductors, that index less the one within the layers was 0.2 to 0.6 too high, so a large birefringence may be half the real one, and a small one many times too small or of the wrong sign. With Pu, spin–orbit coupling could lower the edge by as much as 1.2 eV. If p, d or f levels of Pu form a band edge, spin–orbit coupling mixes them, which can brighten a weak or forbidden transition, though not one that parity forbids, and can shrink the spread between polarisations. r²SCAN+rVV10 misplaces the f levels of Pu, so the transitions from or to them are unreliable.", "The remaining notes are on the crystal's structure and ground state.", "The ground state's moments on plutonium are the spins alone, without the orbital moments that spin–orbit coupling brings. The real moments on plutonium, and their order, may be quite different, or they may vanish.", "The magnetic order is undecided, since the lowest states are too close to rank with confidence.", "The gap depends on the order: in r²SCAN+rVV10 and on the same k-points, another state, with opposed spins and no net moment, has a gap that is 0.05 eV wider."]}, "run_times": {"this_property": ["HSE06 single point with band energies, 2 runs (8 atoms, 30 k-points, bands at 6 k-points, spin-polarised): 3.5 to 4.1 min each on 16 vCPUs (AMD EPYC).", "PBEsol+U single point, 2 runs (8 atoms, 12 k-points, spin-polarised): 5 to 12 s each on 4 vCPUs (AMD EPYC).", "PBEsol+U search for the lowest filling of the orbitals (8 atoms, 12 k-points, spin-polarised, light settings): 84 s on 4 vCPUs (AMD EPYC).", "r²SCAN+rVV10 single point with independent-particle optics, 2 runs (8 atoms, 160 k-points, spin-polarised): 67 s (1 k-point for the optics, 38 empty bands) and 5.0 min (67 empty bands) on 16 vCPUs (AMD EPYC).", "Together these used 3.8 vCPU-hours."]}}